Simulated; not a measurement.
{"formula": "NiPd4Ag", "space_group": "P4/mmm", "property": "plasma frequency and Fermi velocity", "method": {"name": "r²SCAN", "program": "The DFT code and BoltzTraP2 26.3.1", "known_error": "In our tests on 28 metals, its plasma frequencies missed the measured ones by 13% in the median and were mostly too high, most of all in the magnets Fe and FeSn, at 1.7 and 2.6 times the measured."}, "notes": ["BoltzTraP2 interpolated the bands from 546 irreducible k-points. The sums over the Fermi surface are at 300 K, without spin–orbit coupling. The plasma frequency is Drude's, unscreened. All electrons are taken to have one mean free path λ, which isn't calculated. Correlations that make electrons heavier are left out.", "These are the figures of the magnetic order that is given, and can change much with that order.", "The remaining notes are on the crystal's structure and ground state.", "r²SCAN can give a metal moments that are too large, or that the real one lacks, and can choose the wrong order."], "caution": "The crystal's structure or ground state is in some doubt; see the notes after the results.", "values": {"plasma_frequency_eV": 6.07, "rms_fermi_velocity_1e5_m_per_s": 5.89, "resistivity_times_mean_free_path_1e-16_ohm_m2": 9.27, "lowest_plasma_frequency_eV": 5.25, "highest_plasma_frequency_eV": 6.44, "resistivity_times_mean_free_path_along_best_axis_1e-16_ohm_m2": 7.91, "resistivity_times_mean_free_path_along_worst_axis_1e-16_ohm_m2": 14.1, "spin_polarisation_of_current_percent": 19}, "structure": {"cell": {"a": 2.775, "c": 11.398}, "sites": [["Ni", "1a", 0, 0, 0], ["Pd", "2g", 0, 0, 0.3192], ["Pd", "2h", 0.5, 0.5, 0.1454], ["Ag", "1d", 0.5, 0.5, 0.5]], "relaxed_in": "r²SCAN", "starting_structure": "a calculated one from the Alexandria database"}, "ground_state": {"method": "r²SCAN", "program": "dft", "energy_above_hull_meV_per_atom": 6, "magnetic_order": "ferromagnetic", "kind_of_order_is_decided_in_this_method": false}, "notes_on_the_results": {"notes": ["The plasma frequency is 6.44 eV in the ab plane and 5.25 along c, with a root mean square of 6.07.", "The resistivity times λ is 7.91 × 10⁻¹⁶ Ω m² in the ab plane and 14.1 along c, with a harmonic mean of 9.27.", "The mean plasma frequency is 4.68 eV for the majority spin and 3.87 eV for the minority spin, which add in squares. In these sums the two spins have 0.16 and 0.43 states per eV and atom, with root-mean-square velocities of 8.65 and 4.41 × 10⁵ m/s. With one relaxation time, the current's spin polarisation is 19%, in favour of the majority spin.", "The remaining notes are on the crystal's structure and ground state.", "The magnetic order is undecided, since the lowest states are too close to rank with confidence."]}, "run_times": {"this_property": ["r²SCAN single point with band energies, 5 runs (6 atoms, 1,296 k-points, spin-polarised): from 12 s (bands at 98 k-points) to 22 s (bands at 320 k-points) on 16 vCPUs (AMD EPYC), summing to 90 s.", "BoltzTraP2, band interpolation and Boltzmann transport, 3 runs (6 atoms, 22 bands): from 40 s (225 irreducible k-points) to 44 s (98 irreducible k-points) on 4 vCPUs (AMD EPYC), summing to 2.1 min.", "Together these used 32 vCPU-minutes."]}}